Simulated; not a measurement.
{"formula": "SrBiO3", "space_group": "C2/c", "property": "point defect", "of": {"defect": "Cl on O's site", "site": ["O", "8f", 0.0786, 0.2313, 0.0647]}, "method": {"name": "DD-RSH-CAM supercell at one k-point, with the atoms held where r²SCAN left them after a search in PBEsol, and corrected for its size", "program": "VASP 6.6.1, with our DFT code for the band gap and the permittivities, and pydefect 0.10.1 for the correction", "known_error": "Seventeen donors' levels were 0.19 eV from measured ones on average, but the six deeper than 0.1 eV were 0.4 off and the worst 1.7."}, "notes": ["Only the nearest neighbours are listed, so longer bonds may be left out.", "In our tests on nine oxides of Zn, Cd or main-group metals, DD-RSH-CAM's gap was always wider than the measured one, by 0.7 eV on average. So this gap may be too wide, and levels may lie nearer one edge or both than is given."], "caution": "Some of these results are doubtful; see the notes after them.", "structure": {"cell": {"a": 10.582, "b": 6.047, "c": 10.328, "beta": 109.21}, "sites": [["Sr", "8f", 0.1371, 0.2038, 0.6311], ["Bi", "4c", 0.25, 0.25, 0], ["Bi", "4e", 0, 0.276, 0.25], ["O", "8f", 0.0786, 0.2313, 0.0647], ["O", "8f", 0.1523, 0.4587, 0.8309], ["O", "8f", 0.1759, 0.027, 0.3736]], "relaxed_in": "r²SCAN", "starting_structure": "a calculated one from the Alexandria database"}, "values": {"host_band_gap_eV": 1.74, "stable_charges": null, "transition_levels": [{"charges": "+1/-1", "above_valence_band_eV": null, "below_conduction_band_eV": null}]}, "ground_state": {"method": "r²SCAN", "program": "our DFT code", "energy_above_hull_meV_per_atom": 14, "magnetic_order": "none"}, "notes_on_the_results": {"notes": ["Charges from +1 to −1 were calculated, in a supercell of 60 atoms whose images lie 10.3 Å apart. There, at one mean-value k-point, away from Γ, VASP relaxed 13 defect structures with PBEsol, and then, with r²SCAN, the best at each charge that the defect held. A relaxation stops, often at its first step in the second functional, once it is predicted to gain under 4 meV more in the first or 8 meV in the second, and that gain is counted. One that runs out of steps may have up to 50 meV left. The size correction (after Kumagai and Oba) uses a static permittivity of 23 to 31 by axis. Of three sites it is on the one that is lowest at a charge of +1, by 0.22 and 0.35 eV in PBEsol. Its other charges were started only there, and on another site its levels may differ.", "VASP then ran DD-RSH-CAM on two of the defect's structures and on the perfect cell, with the atoms held. Those are the states that were stable in r²SCAN or might become so, and the hybrid hasn't tested any other charge. The valence-band top is the perfect cell's highest level, moved by r²SCAN's step from its k-point to the true top, and the gap of 1.7 eV is DD-RSH-CAM's by our DFT code. These values leave out spin–orbit coupling, which narrows the ground state's gap by 0.07 eV. DD-RSH-CAM's share of exact exchange falls from 100% at short range to 15% at long range, which is the inverse of the crystal's electronic permittivity, and is half way between at 0.4 Å.", "As the Fermi level rises through the gap, the defect's charge seems to go from +1 to −1. (+1/−1) isn't settled: at a charge of 0, not every starting structure settled in the search for a distortion that traps its electron. Whatever that state's energy, the charges +1 and −1 cross 1.20 eV above the valence-band top and 0.54 eV below the conduction-band bottom, so the donor level is at least that deep. The charge of −1 may not be stable at all, since the state at a charge of 0 may lie lower.", "Counting from the valence-band top, the study from r²SCAN's energies, in HSE06's gap of 1.4 eV, has (+1/−1) unsettled at 1.10 eV.", "At a charge of +1, it has 2 Bi at 2.64 to 2.73 Å, 2 Sr at 2.71 to 3.04 Å and 4 O at 2.98 to 3.18 Å, where O had 2 Bi at 2.13 to 2.34 Å, 1 Sr at 2.51 Å and 2 O at 3.04 to 3.09 Å, and lies 0.7 Å off the site. At a charge of −1, it has 2 Sr at 2.67 to 2.98 Å, 2 Bi at 2.73 to 2.77 Å and 4 O at 2.87 to 3.23 Å, where O had 2 Bi at 2.13 to 2.34 Å, 1 Sr at 2.51 Å and 2 O at 3.09 to 3.20 Å, and lies 1.0 Å off the site.", "Not every starting structure settled in the search for a distortion that traps an electron at a charge of +1, so a lower state at a charge of 0 may have been missed.", "The remaining notes are on the crystal's structure and ground state.", "The crystal lies 14 meV per atom above another structure of this formula, a measured one (COD 1008815) in space group P2_1/c.", "At its size, the gap in r²SCAN is typically 20 to 40% too narrow, by our tests, and can be under half the real one."]}, "run_times": {"this_property": ["Our DFT code, r²SCAN DFPT permittivity and Born charges with their ground state (20 atoms, 72 k-points, further k-points of its own for the field's response): 3.5 min on 16 vCPUs (Intel Xeon).", "Our DFT code, RPA@r²SCAN dielectric matrix at one q-point with its ground state (20 atoms, 3 k-points, 1,302 empty bands, 150 eV screening cutoff): 31 s on 16 vCPUs (AMD EPYC).", "Our DFT code, DD-RSH-CAM single point (20 atoms, 64 k-points): 4.1 min on 16 vCPUs (AMD EPYC).", "Our DFT code, DD-RSH-CAM's screened stand-in single point with band energies (20 atoms, 64 k-points, bands at 2 k-points): 4.5 min on 16 vCPUs (Intel Xeon).", "Our DFT code, r²SCAN single point (20 atoms, 32 k-points): 10 s on 4 vCPUs (AMD EPYC).", "Our DFT code, HSE06 single point with band energies (20 atoms, 64 k-points, bands at 2 k-points): 3.6 min on 16 vCPUs (Intel Xeon).", "Our DFT code, r²SCAN single point with band energies (20 atoms, 64 k-points, bands at 4 k-points): 13 s on 4 vCPUs (AMD EPYC).", "Our DFT code, r²SCAN DFPT Γ-point phonons, permittivity and Born charges with their ground state (20 atoms, 72 k-points, further k-points of its own for the field's response): 2.0 min on 16 vCPUs (AMD EPYC).", "pydefect, finite-size charge corrections, 14 runs: 2 to 3 s each on 4 vCPUs, summing to 33 s.", "Its runs, timed or not, include those on the perfect crystal, and the semilocal search for the defect's structures."]}}